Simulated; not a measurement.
{"formula": "ScAuGe", "space_group": "P6_3mc", "property": "Raman spectrum", "method": {"name": "harmonic modes at Γ, from force constants by perturbation theory in r²SCAN", "program": "The DFT code, with our own scripts for the modes and their symmetries", "known_error": "In our tests on 8 metals, half of 23 measured Raman lines were met within 2.1%, but three were 13 to 15% off."}, "notes": ["Only a few kinds of bond are examined in naming a mode's motion, so it may also stretch others.", "The lines' areas aren't calculated.", "The k-points can move a metal's low modes far: in our tests a denser mesh raised one by half in one metal, and made a large imaginary one real in another.", "The values leave out spin–orbit coupling."], "caution": "Some of these results are doubtful; see the notes after them.", "structure": {"cell": {"a": 4.324, "c": 6.914}, "sites": [["Sc", "2a", 0, 0, 0], ["Au", "2b", "1/3", "2/3", 0.1949], ["Ge", "2b", "1/3", "2/3", 0.7979]], "relaxed_in": "r²SCAN", "starting_structure": "a measured one from the Crystallography Open Database"}, "values": {"lines_allowed_by_symmetry": 7, "strongest_line_cm-1": null, "strongest_line_percent_of_area": null, "strongest_line_efficiency_1e-9_per_cm_per_sr": null, "total_efficiency_1e-9_per_cm_per_sr": null, "lines": [{"frequency_cm-1": 70, "symmetry": "E2", "kinetic_energy_and_motion": "Au 86%"}, {"frequency_cm-1": 116, "symmetry": "A1", "kinetic_energy_and_motion": "Sc 49%, Au 34%, Ge 17%"}, {"frequency_cm-1": 158, "symmetry": "E2", "kinetic_energy_and_motion": "Sc 54%, Ge 45%"}, {"frequency_cm-1": 162, "symmetry": "A1", "kinetic_energy_and_motion": "Ge 60%, Sc 37%; stretches Au–Ge"}, {"frequency_cm-1": 165, "symmetry": "E1", "kinetic_energy_and_motion": "Au 37%, Sc 32%, Ge 31%; stretches Au–Ge"}, {"frequency_cm-1": 218, "symmetry": "E2", "kinetic_energy_and_motion": "Ge 44%, Sc 43%; stretches Au–Ge"}, {"frequency_cm-1": 218, "symmetry": "E1", "kinetic_energy_and_motion": "Sc 53%, Ge 46%"}], "optical_modes_by_where_symmetry_allows_them": {"Raman": "3E2", "Raman and infrared": "2A1 + 2E1", "neither Raman nor infrared": "3B1"}}, "ground_state": {"method": "r²SCAN", "program": "dft", "energy_above_hull_meV_per_atom": 0, "magnetic_order": "none"}, "notes_on_the_results": {"notes": ["In r²SCAN the crystal has no gap, so any laser would be in resonance.", "A separate calculation of its harmonic spectrum, by frozen waves, found no imaginary mode at its own wavevectors."]}, "run_times": {"this_property": ["r²SCAN DFPT Γ-point phonons with their ground state (6 atoms, 1,008 k-points): 3.5 min on 16 vCPUs (AMD EPYC)."]}}